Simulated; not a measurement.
{"title": "HF breaking the last Ge–Si back bond of (*Si)GeBr₃, on Si(111), with one H on each top Si atom", "sort": "cleavage of the last back bond", "process": "chemical etching, by neutral molecules or atoms in a vacuum, with no ions, light or solvent", "equation": "(*Si)GeBr₃ + HF(g) → *SiH + GeBr₃F(g)", "notation": "A star marks an atom that is bound to the rest of the solid, a dot a dangling bond, and (g) one molecule or atom in the gas.", "surface": "Si(111), with one H on each top Si atom. In place of one H, a further Ge atom with Br, Br and Br was bound to the surface.", "molecules": ["HF, hydrogen fluoride"], "series": [{"series": "A molecule breaks one of a surface atom's bonds (the proton's relay: none; the surface: Si(111), with one H on each top Si atom; the site: 1; the bond: to *Si (a back bond); the atom's end groups: Br₃; the atom's bonds to the solid: 1; the added atom: Ge)", "what_changes": "the etchant", "here": "HF"}, {"series": "A molecule breaks one of a surface atom's bonds (the etchant: HF; the surface: Si(111), with one H on each top Si atom; the site: 1; the bond: to *Si (a back bond); the atom's end groups: Br₃; the atom's bonds to the solid: 1; the added atom: Ge)", "what_changes": "the proton's relay", "here": "none"}, {"series": "A molecule breaks one of a surface atom's bonds (the etchant: HF; the proton's relay: none; the surface: Si(111), with one H on each top Si atom; the site: 1; the bond: to *Si (a back bond); the atom's bonds to the solid: 1; the added atom: Ge)", "what_changes": "the atom's end groups", "here": "Br₃"}], "method": {"slab": "The slab was cut from the bulk crystal, with 3 bilayers and an H-capped back. The lowest bilayer and its H are held. For this record DFT relaxed all but the 27 held atoms of the slab's 75 (GeSi₅₄H₁₇Br₃), in a periodic cell of 11.53 by 11.53 Å at 120° (1.15 nm²) that is 27.5 Å high.", "dft": "Plane-wave PAW DFT, with a cutoff of 570 eV (around which the plane waves fade out), a 2×2 mesh of k-points shifted from Γ by 0.5 and 0.5 of a step, Gaussian smearing of 0.01 eV and a dipole correction. Each gas is one molecule in a box, at the same cutoff. Structures were converged on r²SCAN+rVV10's own forces, to 0.03 eV/Å unless a doubt says otherwise, by our optimiser, in which a learned potential only chooses the next point. Each energy is then a single point with a search for lower electronic states, magnetic ones included. The values in HSE06-D3(BJ), rev-vdW-DF2 and RPBE are such single points on r²SCAN+rVV10's structures, and not those methods' own minima or saddles. RPBE has no dispersion term, so can put a state that dispersion binds, as it does a large adsorbed molecule, far too high.", "search": "Paths were searched with the potential PET-MAD (PET-MAD-S 1.6, learned from r²SCAN without spin), with D3(BJ) added. From 1 choice of reacting atoms it relaxed 98 poses with the bonds half made, tried to climb from 4 of them to saddles, and drove the bonds from 10 other starts, and found 5 paths, repeats included. 3 of the lowest paths were then tried in DFT. The record gives one that runs downhill from the gas if there is one, and otherwise the lowest, preferring those without side reactions. Each saddle has a negative curvature in DFT, and was followed down on both sides. A lower path, or another reaction altogether, may exist. Any barrier between the gas and the path's start wasn't searched for in DFT. Beside those counts, a second search from 23 new starts, with another learned potential, offered DFT two further paths. The lowest product was also sought by a second search, from new starts.", "clusters": "A value “on a cluster” is the slab's in HSE06-D3(BJ), plus the named method's less HSE06-D3(BJ)'s on H10Br3FGeSi4, which is cut from each structure around the reacting atoms, with H on its 9 cut bonds. A gas is its own cluster. Those runs are the DFT code's, all-electron and scalar-relativistic, with the functionals in x2c-TZVPPall with added diffuse functions, and with no counterpoise correction. CCSD(T) is on restricted Hartree–Fock orbitals, with a frozen core and frozen natural orbitals, in x2c-TZVPPall, and MP2 adds the step to x2c-QZVPPall with diffuse functions, without extrapolating. Whatever the cluster leaves out, such as most of a molecule's binding by dispersion, stays the hybrid's. As a test of the cut, the change from r²SCAN+rVV10 to HSE06-D3(BJ) in the barrier differs by 0.02 eV between cluster and slab, or 1% of that value.", "zero_point_terms": "They are harmonic, from the vibrations of 10 atoms at and around the reacting bonds, with all the others held.", "warnings": "The optimiser's points go through the program's interface for dynamics, which can warn of a trajectory's energy whenever the search jumps to an unrelated structure. A real change of electronic state at a given structure shows against its single point, and is then listed as a doubt."}, "known_errors": ["Where 17 saddles from the same search were set against experiments, mostly for small molecules on silicon and metals, r²SCAN+rVV10's energy from the gas was off by 0.38 eV on average (70% of their mean size), and too low in 16. Against seven measured activation energies of eliminations from silanes, halodisilanes and germanes in the gas, r²SCAN+rVV10 with zero-point terms was off by 0.18 eV on average (8%), and missed our mark on the changes between like reactions (0.28 eV off, or about 100% of their mean size). On those molecules ωB97M-V (7%) and CCSD(T) (5%) met our marks. The highest step of one atom's removal didn't predict the measured activation energies of eight whole etches of Si and SiO₂, and missed our mark. Three of those, all by halogens or their atoms, had a stage for which no path to a stable product was found, and the other five were off by 0.8 eV on average (about 80%).", "In a random 44 steps with a whole barrier, a harder search from another seed moved that by a mean 0.04 eV (3%), and lowered no highest saddle by over 0.05 eV, but in two it found only a barrier 0.3 or 0.5 eV (5 or 48%) higher. Of eight with a partial or stray path, it lowered one by 1.05 eV (75% of those barriers' mean). Of 11 with no barrier, it gave a saddle in one. ", "Energies are electronic ones, extrapolated to no smearing, with no zero-point, thermal or entropy terms and no spin–orbit coupling. They hold for this slab and coverage, and the slab's size wasn't varied for this case."], "doubts": ["Some of these results are doubtful; see the notes after them."], "reacting_bonds": {"mechanism_searched": "The reacting Ge atom gains F, and the Si atom from which it parts gains H.", "site_and_mechanism": "directly", "bonds_to_form": ["Ge72–F76", "Si46–H77"], "bonds_to_break": ["F76–H77", "Ge72–Si46"]}, "outcome": "One saddle was found on the path.", "values": [{"quantity": "barrier", "definition": "The energy of the saddle less that of the path's start.", "eV": {"r²SCAN+rVV10": 2.31, "CCSD(T) on a cluster": 2.79, "HSE06-D3(BJ)": 2.59, "rev-vdW-DF2": 2.24, "RPBE": 2.31, "ωB97M-V on a cluster": 2.67}, "agreement": "The slab's 3 methods with dispersion span 0.35 eV, or 15% of r²SCAN+rVV10's value.", "zero_point_term_to_add_eV": {"r²SCAN+rVV10": -0.15}}, {"quantity": "saddle's energy from the gas", "definition": "The energy of the saddle less that of the reactants apart. It's negative where the saddle lies below the gas's level.", "eV": {"r²SCAN+rVV10": 2.04, "CCSD(T) on a cluster": 2.59, "HSE06-D3(BJ)": 2.36, "rev-vdW-DF2": 2.0, "RPBE": 2.26, "ωB97M-V on a cluster": 2.45}, "agreement": "The slab's 3 methods with dispersion agree on the sign, and span 0.36 eV, or 18% of r²SCAN+rVV10's value. RPBE, without dispersion, has the same sign as r²SCAN+rVV10.", "zero_point_term_to_add_eV": {"r²SCAN+rVV10": -0.1}}, {"quantity": "reverse barrier", "definition": "The energy of the saddle less that of the path's end.", "eV": {"r²SCAN+rVV10": 2.07, "CCSD(T) on a cluster": 2.43, "HSE06-D3(BJ)": 2.06, "rev-vdW-DF2": 1.89, "RPBE": 2.42, "ωB97M-V on a cluster": 2.36}, "agreement": "The slab's 3 methods with dispersion span 0.18 eV, or 9% of r²SCAN+rVV10's value.", "zero_point_term_to_add_eV": {"r²SCAN+rVV10": -0.11}}, {"quantity": "adsorption energy", "definition": "The energy of the path's start less that of the reactants apart. It's negative where the gas binds, before it reacts. Only places near the reacting sites were searched.", "eV": {"r²SCAN+rVV10": -0.27, "CCSD(T) on a cluster": -0.2, "HSE06-D3(BJ)": -0.23, "rev-vdW-DF2": -0.24, "RPBE": -0.05, "ωB97M-V on a cluster": -0.22}, "agreement": "The slab's 3 methods with dispersion agree on the sign, and span 0.04 eV, or 15% of r²SCAN+rVV10's value. RPBE, without dispersion, has the same sign as r²SCAN+rVV10.", "zero_point_term_to_add_eV": {"r²SCAN+rVV10": 0.05}}, {"quantity": "reaction energy", "definition": "The energy of the products apart less that of the reactants apart. It's negative where the step releases energy. The surface after was relaxed from this path's end, and may not be in its lowest form.", "eV": {"r²SCAN+rVV10": 0.24, "CCSD(T) on a cluster": 0.54, "HSE06-D3(BJ)": 0.72, "rev-vdW-DF2": 0.38, "RPBE": -0.34, "ωB97M-V on a cluster": 0.47}, "agreement": "The slab's 3 methods with dispersion agree on the sign, and span 0.48 eV, or 200% of r²SCAN+rVV10's value. RPBE, without dispersion, has the opposite sign to r²SCAN+rVV10.", "zero_point_term_to_add_eV": {"r²SCAN+rVV10": 0.0}}, {"quantity": "reaction energy before anything leaves", "definition": "The energy of the path's end less that of the reactants apart.", "eV": {"r²SCAN+rVV10": -0.04, "CCSD(T) on a cluster": 0.16, "HSE06-D3(BJ)": 0.3, "rev-vdW-DF2": 0.11, "RPBE": -0.16, "ωB97M-V on a cluster": 0.09}, "agreement": "The slab's 3 methods with dispersion disagree on the sign, and span 0.34 eV. RPBE, without dispersion, has the same sign as r²SCAN+rVV10. CCSD(T) on a cluster has the opposite sign to r²SCAN+rVV10. ωB97M-V on a cluster has the opposite sign to r²SCAN+rVV10.", "zero_point_term_to_add_eV": {"r²SCAN+rVV10": 0.01}}, {"quantity": "desorption energy of what leaves", "definition": "The energy of the products apart less that of the path's end. It includes the surface's relaxation afterwards, and no barrier to it was searched for.", "eV": {"r²SCAN+rVV10": 0.27, "CCSD(T) on a cluster": 0.38, "HSE06-D3(BJ)": 0.42, "rev-vdW-DF2": 0.27, "RPBE": -0.18, "ωB97M-V on a cluster": 0.39}, "agreement": "The slab's 3 methods with dispersion agree on the sign, and span 0.15 eV, or 56% of r²SCAN+rVV10's value. RPBE, without dispersion, has the opposite sign to r²SCAN+rVV10.", "zero_point_term_to_add_eV": {"r²SCAN+rVV10": -0.01}}], "rate_constants": {"about": "log₁₀ of rates in s⁻¹ over one saddle at one site, by harmonic transition-state theory. Each takes its method's energies, and r²SCAN+rVV10's quantum vibrations of the atoms that the zero-point terms cover, with those under 50 cm⁻¹ raised to that. The spread is that of the methods with dispersion. It isn't the whole error, since tunnelling, other paths, anharmonic motion and the other atoms' entropy are left out. None is given where a barrier is too low for the theory, or from a molecule that the method binds by under 3kT. They haven't been checked against measurements, and aren't rates of growth or etching.", "tables": [{"of": "From the gas over the saddle. It's for a free site and an ideal gas at 1 Torr, and holds while adsorbed molecules mostly desorb again. None is given where they would mostly fill the site.", "rates": [{"celsius": 25, "log10_per_second": {"r²SCAN+rVV10": -29.9, "CCSD(T) on a cluster": -39.2, "HSE06-D3(BJ)": -35.3, "rev-vdW-DF2": -29.3, "RPBE": -33.6, "ωB97M-V on a cluster": -36.9}, "spread_in_decades": 9.9}, {"celsius": 250, "log10_per_second": {"r²SCAN+rVV10": -15.9, "CCSD(T) on a cluster": -21.2, "HSE06-D3(BJ)": -19.0, "rev-vdW-DF2": -15.5, "RPBE": -18.0, "ωB97M-V on a cluster": -19.8}, "spread_in_decades": 5.7}, {"celsius": 600, "log10_per_second": {"r²SCAN+rVV10": -8.3, "CCSD(T) on a cluster": -11.5, "HSE06-D3(BJ)": -10.1, "rev-vdW-DF2": -8.1, "RPBE": -9.5, "ωB97M-V on a cluster": -10.7}, "spread_in_decades": 3.4}]}, {"of": "From the path's start over the saddle. The molecule can desorb instead, so this doesn't rank gases by how readily they react.", "rates": [{"celsius": 25, "log10_per_second": {"r²SCAN+rVV10": -25.0, "CCSD(T) on a cluster": -33.1, "HSE06-D3(BJ)": -29.7, "rev-vdW-DF2": -23.9, "RPBE": null, "ωB97M-V on a cluster": -31.0}, "spread_in_decades": 9.2}, {"celsius": 250, "log10_per_second": {"r²SCAN+rVV10": -9.3, "CCSD(T) on a cluster": -13.9, "HSE06-D3(BJ)": -12.0, "rev-vdW-DF2": -8.7, "RPBE": null, "ωB97M-V on a cluster": -12.8}, "spread_in_decades": 5.2}]}, {"of": "Backwards from the path's end over the saddle. The molecule can desorb instead, so this doesn't rank gases by how readily they react.", "rates": [{"celsius": 25, "log10_per_second": {"r²SCAN+rVV10": -20.5, "CCSD(T) on a cluster": -26.5, "HSE06-D3(BJ)": -20.2, "rev-vdW-DF2": -17.4, "RPBE": null, "ωB97M-V on a cluster": -25.4}, "spread_in_decades": 9.1}, {"celsius": 250, "log10_per_second": {"r²SCAN+rVV10": -6.0, "CCSD(T) on a cluster": -9.5, "HSE06-D3(BJ)": -5.9, "rev-vdW-DF2": -4.3, "RPBE": null, "ωB97M-V on a cluster": -8.8}, "spread_in_decades": 5.2}, {"celsius": 600, "log10_per_second": {"r²SCAN+rVV10": 1.7, "CCSD(T) on a cluster": -0.4, "HSE06-D3(BJ)": 1.8, "rev-vdW-DF2": 2.7, "RPBE": null, "ωB97M-V on a cluster": 0.0}, "spread_in_decades": 3.1}]}]}, "notes": ["A separate search over sites and conformers found no product of this equation alone that lies more than 0.05 eV below this path's."], "states": {"about": "All of these are r²SCAN+rVV10's, unless a key names another method. An atom's number is its place in the cell, and a bonded neighbour is any atom within about 1.3 times the sum of the covalent radii, which at a saddle can be a mere contact. Energies count from the surface before the step, with any arriving gas far away. An imaginary wavenumber is from DFT's curvature along a direction that the optimiser's model gave, so its size is a lower limit. Stiff vibrations are the harmonic ones above 1300 cm⁻¹, of the atoms around the reacting bonds alone. Bader's charges are left out where their basins were doubtful, and on a slab with covalent bonds between like atoms, where their signs can mislead. Löwdin's are on another scale, and are too positive by the electrons that their orbitals miss, as their mean shows. A slab's gap and edges are those of the whole thin slab at its k-points, surface states and underside included, so they aren't the material's own. Those points omit Γ, so they can overstate even the slab's gap, and serve only to compare states. Where a molecule has no bound empty level, its LUMO is a state of its box. The dipole is the whole cell's, and is positive where its positive end is on top.", "in_order": [{"state": "the surface before the step", "is": "a minimum", "lengths_Å": {"Ge72–Si46": 2.42}, "bonded_neighbours_Å": {"Si46": "Si43 2.35, Si45 2.35, Si37 2.35, Ge72 2.42", "Ge72": "Br75 2.32, Br73 2.32, Br74 2.32, Si46 2.42"}, "loewdin_charges_e": {"Si46": 0.05, "Ge72": 0.57, "mean of all atoms": 0.04}, "gap_eV": {"r²SCAN+rVV10": 1.42, "HSE06-D3(BJ)": 1.84}, "band_edges_from_the_vacuum_eV": {"r²SCAN+rVV10": {"highest_filled": -5.65, "lowest_empty": -4.23}, "HSE06-D3(BJ)": {"highest_filled": -5.9, "lowest_empty": -4.05}}, "dipole_e_Å": -0.38}, {"state": "the arriving gas", "is": "a molecule of HF", "lengths_Å": {"F76–H77": 0.92}, "stiff_vibrations_per_cm": [4095], "bonded_neighbours_Å": {"F76": "H77 0.92", "H77": "F76 0.92"}, "loewdin_charges_e": {"F76": -0.46, "H77": 0.53, "mean of all atoms": 0.04}, "homo_lumo_gap_eV": {"r²SCAN+rVV10": 9.73, "HSE06-D3(BJ)": 10.74}}, {"state": "the path's start", "is": "a minimum", "energy_eV": -0.27, "lengths_Å": {"Ge72–F76": 4.14, "Si46–H77": 4.68, "F76–H77": 0.93, "Ge72–Si46": 2.42}, "stiff_vibrations_per_cm": [3827], "bonded_neighbours_Å": {"Si46": "Si45 2.35, Si37 2.35, Si43 2.35, Ge72 2.42", "Ge72": "Br74 2.31, Br75 2.31, Br73 2.35, Si46 2.42", "F76": "H77 0.93", "H77": "F76 0.93"}, "loewdin_charges_e": {"Si46": 0.06, "Ge72": 0.57, "F76": -0.47, "H77": 0.48, "mean of all atoms": 0.04}, "gap_eV": {"r²SCAN+rVV10": 1.42, "HSE06-D3(BJ)": 1.84}, "dipole_e_Å": -0.37}, {"state": "the saddle", "is": "a saddle", "energy_eV": 2.04, "lengths_Å": {"Ge72–F76": 1.98, "Si46–H77": 1.71, "F76–H77": 1.34, "Ge72–Si46": 2.87}, "angles_deg": {"H77–F76–Ge72": 66, "Si46–Ge72–F76": 75, "F76–H77–Si46": 179, "Ge72–Si46–H77": 39}, "imaginary_wavenumber_per_cm": 969, "bonded_neighbours_Å": {"Si46": "H77 1.71, Si37 2.35, Si43 2.35, Si45 2.39, Ge72 2.87", "Ge72": "H77 1.89, F76 1.98, Br75 2.30, Br73 2.30, Br74 2.37, Si46 2.87", "F76": "Ge72 1.98", "H77": "Si46 1.71, Ge72 1.89"}, "loewdin_charges_e": {"Si46": 0.06, "Ge72": 0.83, "F76": -0.48, "H77": 0.19, "mean of all atoms": 0.04}, "gap_eV": {"r²SCAN+rVV10": 1.18, "HSE06-D3(BJ)": 1.65}, "dipole_e_Å": -0.44}, {"state": "the path's end", "is": "a minimum", "energy_eV": -0.04, "lengths_Å": {"Ge72–F76": 1.72, "Si46–H77": 1.49, "F76–H77": 2.75, "Ge72–Si46": 4.46}, "stiff_vibrations_per_cm": [2174], "bonded_neighbours_Å": {"Si46": "H77 1.49, Si43 2.34, Si45 2.35, Si37 2.35", "Ge72": "F76 1.72, Br74 2.26, Br75 2.26, Br73 2.26", "F76": "Ge72 1.72", "H77": "Si46 1.49"}, "loewdin_charges_e": {"Si46": 0.16, "Ge72": 1.08, "F76": -0.46, "H77": -0.07, "mean of all atoms": 0.04}, "gap_eV": {"r²SCAN+rVV10": 1.29, "HSE06-D3(BJ)": 1.84}, "dipole_e_Å": 0.17}, {"state": "the surface after the step", "is": "a minimum", "lengths_Å": {"Si46–H77": 1.5}, "stiff_vibrations_per_cm": [2145], "bonded_neighbours_Å": {"Si46": "H77 1.50, Si37 2.35, Si45 2.35, Si43 2.35", "H77": "Si46 1.50"}, "loewdin_charges_e": {"Si46": 0.15, "H77": -0.05, "mean of all atoms": 0.04}, "gap_eV": {"r²SCAN+rVV10": 1.42, "HSE06-D3(BJ)": 1.85}, "band_edges_from_the_vacuum_eV": {"r²SCAN+rVV10": {"highest_filled": -5.04, "lowest_empty": -3.62}, "HSE06-D3(BJ)": {"highest_filled": -5.27, "lowest_empty": -3.43}}, "dipole_e_Å": 0.0}, {"state": "the leaving gas", "is": "a molecule of GeBr₃F", "lengths_Å": {"Ge72–F76": 1.71}, "bonded_neighbours_Å": {"Ge72": "F76 1.71, Br74 2.26, Br73 2.26, Br75 2.26", "F76": "Ge72 1.71"}, "loewdin_charges_e": {"Ge72": 1.1, "F76": -0.46, "mean of all atoms": 0.05}, "homo_lumo_gap_eV": {"r²SCAN+rVV10": 4.42, "HSE06-D3(BJ)": 5.31}}]}, "structures": {"about": "Positions in Å of the reacting groups and the atoms that hold them, with the vacuum along +z. The minima and saddles are r²SCAN+rVV10's. The slab is periodic in its plane, so two bonded atoms may be printed a cell apart.", "the path's start": "Si37 5.79 5.56 13.80; Si43 1.90 5.56 13.80; Si45 3.85 2.18 13.81; Si46 3.84 4.43 14.50; Ge72 3.80 4.44 16.92; Br73 5.58 3.25 17.89; Br74 3.93 6.53 17.89; Br75 1.94 3.44 17.86; F76 3.93 0.36 17.60; H77 4.33 1.17 17.82", "the saddle": "Si37 5.79 5.55 13.84; Si43 1.89 5.56 13.84; Si45 3.84 2.19 13.75; Si46 3.84 4.44 14.55; Ge72 3.85 4.37 17.42; Br73 5.81 3.99 18.56; Br74 3.85 6.74 17.43; Br75 1.88 4.00 18.56; F76 3.84 2.47 16.87; H77 3.84 3.33 15.85", "the path's end": "Si37 5.77 5.55 13.78; Si43 1.92 5.55 13.75; Si45 3.85 2.21 13.78; Si46 3.83 4.44 14.52; Ge72 4.93 3.87 18.80; Br73 6.06 3.17 20.63; Br74 5.10 6.11 18.51; Br75 2.78 3.17 18.80; F76 5.71 3.14 17.46; H77 3.78 4.46 16.01"}, "notes_on_the_results": {"doubts": ["Another proposed path, which might be lower, came to nothing in DFT. It reacted in another way first."]}, "run_times": ["relaxations with the learned potential PET-MAD and D3(BJ) (75 atoms): 26 s on 8 vCPUs (Intel Xeon).", "r²SCAN+rVV10 relaxation, with the learned potential PET-MAD choosing the steps, 11 runs (72 to 77 atoms): 29 to 98 s each on 16 vCPUs (AMD EPYC, AMD EPYC 9755, Intel Xeon, Intel Xeon 6975P-C).", "r²SCAN+rVV10 single point, with a search for lower electronic states, 14 runs (72 to 77 atoms): 46 to 145 s each on 16 vCPUs (AMD EPYC, AMD EPYC 9755, Intel Xeon, Intel Xeon 6975P-C).", "search for the step's paths with the learned potential PET-MAD and D3(BJ) (77 atoms): 452 s on 16 vCPUs (AMD EPYC).", "starts for a second search with the learned potential PET-MAD and D3(BJ) (77 atoms): 120 s on 8 vCPUs (AMD EPYC).", "searches for saddles and their ends with a learned potential, and not DFT (77 atoms): 13 s on one shared H100.", "single points on a second search's paths with the learned potential PET-MAD and D3(BJ) (77 atoms): 63 s on 4 vCPUs (Intel Xeon).", "r²SCAN+rVV10 relaxation of a molecule in the DFT code, with the learned potential PET-MAD choosing the steps, 3 runs (2 to 5 atoms): 11 to 35 s each on 8 vCPUs (AMD EPYC, Intel Xeon).", "r²SCAN+rVV10 single point of a molecule in the DFT code, with a search for lower electronic states, 3 runs (2 to 5 atoms): 17 to 53 s each on 8 vCPUs (AMD EPYC, AMD EPYC 9755).", "r²SCAN+rVV10 search for saddles and their ends in the DFT code, with the learned potential PET-MAD choosing the steps (77 atoms): 2,077 s on 16 vCPUs (AMD EPYC).", "search for the lowest product with the learned potential PET-MAD and D3(BJ) (77 atoms): 67 s on 16 vCPUs (Intel Xeon).", "first guesses at the step's saddles with the learned potential PET-MAD and D3(BJ) (77 atoms): 209 s on 16 vCPUs (AMD EPYC).", "relaxations with a learned potential, and not DFT (72 atoms): 13 s on one shared H100.", "checks of the proposed structures with the learned potential PET-MAD and D3(BJ) (77 atoms): 47 s on 8 vCPUs (AMD EPYC).", "rev-vdW-DF2 single point of a molecule in the DFT code, with a search for lower electronic states, 2 runs (2 to 5 atoms): 9 to 47 s each on 8 vCPUs (AMD EPYC, AMD EPYC 9755).", "RPBE single point of a molecule in the DFT code, with a search for lower electronic states, 2 runs (2 to 5 atoms): 6 to 18 s each on 8 vCPUs (AMD EPYC, AMD EPYC 9755).", "HSE06-D3(BJ) single point of a molecule in the DFT code, with a search for lower electronic states, 2 runs (2 to 5 atoms): 12 to 30 s each on 8 vCPUs (AMD EPYC, AMD EPYC 9755).", "rev-vdW-DF2 single point, with a search for lower electronic states (75 atoms): 90 s on 16 vCPUs (AMD EPYC).", "RPBE single point, with a search for lower electronic states (75 atoms): 55 s on 16 vCPUs (Intel Xeon 6975P-C).", "HSE06-D3(BJ) single point, with a search for lower electronic states (75 atoms): 419 s on 16 vCPUs (AMD EPYC).", "rev-vdW-DF2 single points on 4 structures in the DFT code, with a search for lower electronic states (77 atoms): 185 s on 16 vCPUs (AMD EPYC).", "RPBE single points on 4 structures in the DFT code, with a search for lower electronic states (77 atoms): 173 s on 16 vCPUs (Intel Xeon 6975P-C).", "HSE06-D3(BJ) single points on 4 structures in the DFT code, with a search for lower electronic states (77 atoms): 3,598 s on 16 vCPUs (Intel Xeon).", "r²SCAN+rVV10 force constants by finite differences in the DFT code, 5 runs (72 to 77 atoms): 214 to 1,088 s each on 16 vCPUs (AMD EPYC, AMD EPYC 9755).", "r²SCAN+rVV10 force constants by finite differences in the DFT code, 2 runs (2 to 5 atoms): 25 to 251 s each on 8 vCPUs (AMD EPYC, AMD EPYC 9755).", "single points of a molecule or a capped cluster in HSE06-D3(BJ), ωB97M-V, r²SCAN+rVV10, in a triple-zeta basis, in the DFT code, 7 runs (2 to 19 atoms): 3 to 157 s each on 8 vCPUs (AMD EPYC, Intel Xeon).", "CCSD(T) of a molecule or a capped cluster in a triple-zeta basis, with MP2 in a quadruple-zeta one, in the DFT code, 4 runs (17 to 19 atoms): 117 to 851 s each on 32 vCPUs (Intel Xeon).", "CCSD(T) of a molecule or a capped cluster in a triple-zeta basis, with MP2 in a quadruple-zeta one, in the DFT code, 2 runs (2 to 14 atoms): 4 to 277 s each on 8 vCPUs (AMD EPYC, Intel Xeon).", "CCSD(T) of a molecule or a capped cluster in a triple-zeta basis, with MP2 in a quadruple-zeta one, in the DFT code (5 atoms): 42 s on 16 vCPUs (Intel Xeon)."]}